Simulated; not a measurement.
{"formula": "La2SnS5", "space_group": "Pbam", "property": "point defect", "of": {"defect": "interstitial S"}, "method": {"name": "r²SCAN supercell at one k-point, searched from several starting structures in PBEsol, corrected for its size, and set against HSE06's band edges", "program": "VASP 6.6.1, with our DFT code for the band edges and the permittivity, and pydefect 0.10.1 for the correction", "known_error": "This sort of defect wasn't checked systematically, but donors' levels deeper than 0.1 eV were 0.4 eV from measured ones on average, and anion vacancies' 0.6 eV; formation energies were 0.5 eV off for Schottky and Frenkel pairs, nearly all in halides, and a like calculation of neutral oxygen vacancies was 0.8 eV off."}, "notes": ["Charges from 0 to −2 were calculated, in a supercell of 64 atoms whose images lie 11.3 Å apart. There, at one mean-value k-point, away from Γ, VASP relaxed eight defect structures with PBEsol, and then, with r²SCAN, the best at each charge that the defect held. A relaxation stops, often at its first step in the second functional, once it is predicted to gain under 4 meV more in the first or 8 meV in the second, and that gain is counted. One that runs out of steps may have up to 50 meV left. The size correction (after Kumagai and Oba) uses a static permittivity of 22 to 27 by axis, from our DFT code's perturbation theory with r²SCAN. That functional gives this crystal a direct gap of only 0.31 eV, so the permittivity is a rough one, from a coarse k-mesh that avoids the points of high symmetry.", "Only its likeliest places were calculated, so a lower one may have been missed. Only the nearest neighbours are listed, so longer bonds may be left out."], "caution": "The crystal's structure or ground state is in some doubt; see the notes after the results.", "structure": {"cell": {"a": 7.978, "b": 11.352, "c": 4.024}, "sites": [["La", "4g", 0.0742, 0.3312, 0], ["Sn", "2b", 0, 0, 0.5], ["S", "2d", 0, 0.5, 0.5], ["S", "4g", 0.1867, 0.0697, 0], ["S", "4h", 0.1431, 0.7987, 0.5]], "relaxed_in": "r²SCAN", "starting_structure": "a calculated one from the Materials Project"}, "values": {"host_band_gap_eV": 0.59, "stable_charges": [0], "further_charges_may_be_stable": true, "transition_levels": [], "formation_energy_with_fermi_level_at_valence_band_top_eV": {"0": 2.07}, "formation_energy_with_fermi_level_in_mid_gap_eV": 2.07, "growth_for_these_energies": {"favours_the_defect": "most", "chemical_potentials_from_elements_at_0_K_eV": {"S": -0.1}, "in_equilibrium_with": ["solid SnS₂ from the Materials Project", "solid LaS₂ from the Materials Project"]}, "opposite_growth": {"chemical_potentials_from_elements_at_0_K_eV": {"S": -0.71}, "in_equilibrium_with": ["solid La₂S₃ from the Materials Project", "solid SnS from the Materials Project"], "adds_to_formation_energy_eV": 0.61}}, "ground_state": {"method": "r²SCAN", "program": "our DFT code", "energy_above_hull_meV_per_atom": 0, "magnetic_order": "none"}, "notes_on_the_results": {"notes": ["Aligned by the mean electrostatic potential, HSE06's valence-band top lies 0.30 eV below r²SCAN's, and its conduction-band bottom 0.08 eV above r²SCAN's, whose gap is 0.21 eV with the supercell's settings. These values leave out spin–orbit coupling, which hardly changes the ground state's gap. Unless it is said below, a deep level stays put while those edges move, so its depth changes by that edge's shift.", "The defect is neutral at every Fermi level, with no level in the gap.", "At a charge of 0, it has 1 S at 2.03 Å and 1 Sn at 2.46 Å, and one S atom has moved 1.1 Å away from it.", "From its element at 0 K, whatever else that would form, it costs 0.10 eV less.", "No run was made at a positive charge, since the search stops where PBEsol shows no level of the defect's own for more holes, so such a state isn't ruled out.", "The remaining notes are on the crystal's structure and ground state.", "In r²SCAN, a gap as narrow as this crystal's is often half the real one, or less."]}, "run_times": {"this_property": ["Our DFT code, r²SCAN single point (16 atoms, 24 k-points): 13 s on 4 vCPUs (AMD EPYC).", "Our DFT code, HSE06 single point with band energies, 2 runs (16 atoms, 48 k-points): 2.0 min (bands at 1 k-point) and 2.6 min (bands at 4 k-points) on 32 vCPUs (AMD EPYC).", "Our DFT code, r²SCAN single point with band energies (16 atoms, 72 k-points, bands at 4 k-points): 24 s on 4 vCPUs (AMD EPYC).", "Our DFT code, r²SCAN DFPT permittivity and Born charges with their ground state (16 atoms, 30 k-points): 2.5 min on 16 vCPUs (AMD EPYC).", "Our DFT code, r²SCAN DFPT Γ-point phonons with their ground state (16 atoms, 30 k-points): 21 min on 16 vCPUs (AMD EPYC).", "pydefect, finite-size charge corrections, 3 runs: 2 to 3 s each on 4 vCPUs (AMD EPYC), summing to 7 s.", "Its runs, timed or not, include those on the perfect crystal, and any on an element, but not those behind its hull of competing phases."]}}